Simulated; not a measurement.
{"formula": "MgFe4P12", "space_group": "Im-3", "property": "optical response and colour of a metal", "method": {"name": "r²SCAN", "program": "dft", "known_error": "In our tests on 21 metals, its reflectance near 633 nm missed the measured one by 4 percentage points in the median, but by 19 to 28 in copper, TiN and AuAl₂, and in an earlier test by 38 in VN."}, "notes": ["The spectrum is that of independent particles, without local fields or spin–orbit coupling. The free electrons' damping isn't calculated, but taken as 0.1 eV. The transitions between bands are smeared by 0.1 eV, and their lifetimes, which would smooth peaks and dips, are left out.", "A reflectance is a flat surface's at normal incidence, and the colour is that of its mirror reflection in daylight. They and ε are means over polarisations. The film is free-standing and has that mean ε, and the sunlight is AM1.5G. The sphere is far smaller than the wavelength, and a value for a range is a mean over photon energy.", "These are the figures of the magnetic order that is given, and can change much with that order. The plasma energy and colour can be far off if the moments are false. Its magnetic order, with its orbitals, has less symmetry than the structure, and so adds to any difference between polarisations. Domains, or warmth, would average that part out.", "The lowest plasmon is taken as the first energy at which ε₁ rises through zero with an ε₂ under 2, or under 5 if that zero is sharp.", "The remaining notes are on the crystal's structure and ground state.", "r²SCAN puts the magnetic metals Cr, Fe and Co too low in energy beside many of their compounds, so one that has been made can seem unstable, most of all where that element is among its competing phases.", "r²SCAN can give a metal moments that are too large, or that the real one lacks, and can choose the wrong order."], "caution": "The crystal's structure or ground state is in some doubt; see the notes after the results.", "structure": {"cell": {"a": 7.758}, "sites": [["Mg", "2a", 0, 0, 0], ["Fe", "8c", 0.25, 0.25, 0.25], ["P", "24g", 0, 0.147, 0.3516]], "relaxed_in": "r²SCAN", "starting_structure": "a calculated one from the Alexandria database"}, "values": {"unscreened_plasma_energy_of_free_electrons_eV": 1.56, "lowest_plasmon_eV": null, "interband_onset_eV": null, "reflectance_percent": {"450 nm": 47, "550 nm": 43, "633 nm": 41, "650 nm": 41}, "permittivity_at_633_nm": {"ε1": 18, "ε2": 8.6}, "interband_ε2": {"0.5 eV": 28, "0.75 eV": 14, "1 eV": 7.2, "1.25 eV": 5.4, "1.5 eV": 6.0, "2 eV": 8.6, "3 eV": 18, "5 eV": 18}, "colour_CIELAB": {"L*": 72, "a*": 0, "b*": -4, "C*": 4}, "sunlight_absorbed_by_an_opaque_piece_percent": 58, "daylight_through_a_10_nm_film_percent": 30, "width_of_hyperbolic_range_eV": null, "absorption_of_a_small_sphere_in_water_um2_per_um3": {"400 to 700 nm": 4.5, "700 to 1350 nm": 2.5}, "mean_interband_ε2_from_800_to_2500_nm": 11}, "ground_state": {"method": "r²SCAN", "program": "dft", "energy_above_hull_meV_per_atom": 99, "magnetic_order": "ferromagnetic"}, "notes_on_the_results": {"notes": ["The mean ε₁ first rises through zero at 0.28 eV, but with an ε₂ of 42 that is too damped to count as a plasmon. The mean ε has no plasmon up to 22 eV.", "Up to 8 eV, the mean ε₂ of the transitions between bands has a local peak of 25 at 3.5 eV. It is already over 1 at 0.3 eV, the lowest energy that is looked at, so no onset is given.", "Between 0.5 and 5 eV, a small sphere of it in water absorbs with its most prominent peak at 0.84 eV, where its cross-section for each volume is 4.4 μm² per μm³ and ε is 3.9 + 11i for the polarisation that absorbs most. By 5 eV that cross-section has risen further, to 29. The sphere's plasmon needs ε₁ near −3.5 and a small ε₂.", "From 4.31 eV to 4.36 eV, ε₁ is negative for one polarisation and positive for another. But to count as hyperbolic it has to be larger in size than ε₂ in both, and no such range is 0.05 eV wide. Within that stretch it comes nearest at 4.32 eV, where ε is −0.05 + 21i at 55° from b and 0.81 + 21i at 45° from c.", "The order of its spins splits polarisations that the structure makes alike, so its contrast between polarisations and any hyperbolic range may owe something to that order, and aren't given as values.", "The remaining notes are on the crystal's structure and ground state.", "In its magnetic order, a distortion shifts atoms by up to 0.01 Å, which is averaged out in the structure that is given."]}, "run_times": {"this_property": ["r²SCAN single point with independent-particle optics (17 atoms, 8×8×8 k-mesh, 161 bands, k·p interpolation between the k-points, spin-polarised): 90 s on 16 vCPUs (AMD EPYC)."]}}